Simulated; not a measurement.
{"formula": "TlSrMnCl5", "space_group": "C2/c", "property": "Bader charges", "method": {"name": "r²SCAN+U+rVV10 (U = 1.7 eV on Mn), with Bader's analysis of the density", "program": "our DFT code", "known_error": "In our tests on over 100 crystals, our DFT code's and VASP's mean charges of an element differed by 0.01 e in the median, and by about 0.3 e at most, in perchlorates, where our DFT code's match a calculation with all the electrons."}, "notes": ["A Bader charge is not an oxidation state: in a salt it's usually smaller, and in an alloy it also counts how the atoms share the space.", "Our own script averages the atoms' charges, and gives any maximum of the density on a bond between two like atoms of a non-metal or metalloid to those atoms.", "The values leave out spin–orbit coupling.", "The remaining notes are on the crystal's structure and ground state.", "In our tests on five chlorides and bromides, the gap in r²SCAN with a U was up to 1.5 eV too narrow.", "With spin–orbit coupling a gap in r²SCAN+U+rVV10 is usually too narrow, so it needn't be nearer the real one than the gap without.", "r²SCAN+U+rVV10 can choose the wrong magnetic order, or give one to a crystal that really has none."], "caution": "The crystal's structure or ground state is in some doubt; see the notes after the results.", "structure": {"cell": {"a": 8.912, "b": 12.336, "c": 9.767, "beta": 111.52}, "sites": [["Tl", "4e", 0, 0.3513, 0.25], ["Sr", "4a", 0, 0, 0], ["Mn", "4e", 0, 0.6799, 0.25], ["Cl", "4e", 0, 0.1075, 0.25], ["Cl", "8f", 0.1306, 0.2076, 0.631], ["Cl", "8f", 0.1705, 0.4289, 0.9474]], "relaxed_in": "r²SCAN+U+rVV10 (U = 1.7 eV on Mn)", "starting_structure": "a calculated one from the Alexandria database"}, "values": {"mean_charges_e": {"Tl": 0.79, "Sr": 1.63, "Mn": 1.42, "Cl": -0.77}, "mean_basin_volumes_Å3": {"Tl": 33.7, "Sr": 18.8, "Mn": 14.3, "Cl": 36.0}}, "ground_state": {"method": "r²SCAN+U+rVV10", "program": "our DFT code", "energy_above_hull_meV_per_atom": 99, "magnetic_order": "antiferromagnetic", "kind_of_order_is_decided_in_this_method": false}, "notes_on_the_results": {"notes": ["The remaining notes are on the crystal's structure and ground state.", "The magnetic order is undecided, since the lowest states are too close to rank with confidence.", "The gap depends on the order: in r²SCAN+U+rVV10 and on the same k-points, another state, with a net moment of 5.0 μB per formula unit, has a gap that is 0.05 eV narrower."]}, "run_times": {"this_property": ["Our DFT code, r²SCAN+U+rVV10 single point with Bader charges (16 atoms, 84 k-points, spin-polarised): 85 s on 16 vCPUs (Intel Xeon)."]}}